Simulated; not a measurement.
{"formula": "IrSbP", "space_group": "P2_1/c", "property": "point defect", "of": {"defect": "As on P's site"}, "method": {"name": "r²SCAN supercell at one k-point, searched from several starting structures in PBEsol, corrected for its size, and set against HSE06's band edges", "program": "VASP 6.6.1, with our DFT code for the band edges and the permittivity, and pydefect 0.10.1 for the correction"}, "notes": ["Charges from +2 to −2 were calculated, in a supercell of 72 atoms whose images lie 11.7 Å apart. There, at one mean-value k-point, away from Γ, VASP relaxed 15 defect structures with PBEsol, and then, with r²SCAN, the best at each charge that the defect held. A relaxation stops, often at its first step in the second functional, once it is predicted to gain under 4 meV more in the first or 8 meV in the second, and that gain is counted. One that runs out of steps may have up to 50 meV left. The size correction (after Kumagai and Oba) uses a static permittivity of 24 to 25 by axis."], "caution": "Some of these results are doubtful; see the notes after them.", "values": {"host_band_gap_eV": 1.46, "stable_charges": [0], "transition_levels": [], "formation_energy_with_fermi_level_at_valence_band_top_eV": {"0": 0.09, "-2": 3.19}, "formation_energy_with_fermi_level_in_mid_gap_eV": 0.09, "growth_for_these_energies": {"favours_the_defect": "most", "chemical_potentials_from_elements_at_0_K_eV": {"As": -0.49, "P": -0.84}, "in_equilibrium_with": ["solid IrSbAs from Alexandria"]}}, "structure": {"cell": {"a": 6.246, "b": 6.19, "c": 6.265, "beta": 112.44}, "sites": [["Ir", "4e", 0.2058, 0.0168, 0.2018], ["Sb", "4e", 0.3434, 0.623, 0.1372], ["P", "4e", 0.1487, 0.136, 0.8254]], "relaxed_in": "r²SCAN", "starting_structure": "a calculated one from the Alexandria database"}, "ground_state": {"method": "r²SCAN", "program": "our DFT code", "energy_above_hull_meV_per_atom": 0, "magnetic_order": "none"}, "notes_on_the_results": {"notes": ["Aligned by the mean electrostatic potential, HSE06's valence-band top lies 0.22 eV below r²SCAN's, and its conduction-band bottom 0.14 eV above r²SCAN's, whose gap is 1.10 eV with the supercell's settings. These values leave out spin–orbit coupling, which narrows the ground state's gap by 0.05 eV. Unless it is said below, a deep level stays put while those edges move, so its depth changes by that edge's shift.", "The defect is neutral at every Fermi level, with no level in the gap. No negative state was found to be stable in the gap (though the crossing (0/−2) lies only 0.09 eV inside the conduction band).", "At a charge of 0, it has 3 Ir at 2.44 Å and 1 Sb at 2.61 Å, where P had 3 Ir at 2.36 Å and 1 Sb at 2.56 Å.", "At a charge of −2, where it isn't stable, the last carriers may be the band's own, which only so small a cell holds near the defect. An electron that might trap itself beside it wasn't sought. Only the nearest neighbours are listed, so longer bonds may be left out.", "The remaining notes are on the crystal's structure and ground state.", "Without spin–orbit coupling, a narrow gap in r²SCAN of a compound of Sb, Te, Hg or Tl can be too wide as well as too narrow."], "on_the_method": {"known_error": "This sort of defect wasn't checked systematically, but donors' levels deeper than 0.1 eV were 0.4 eV from measured ones on average, and anion vacancies' 0.6 eV; formation energies were 0.5 eV off for Schottky and Frenkel pairs, nearly all in halides, and a like calculation of neutral oxygen vacancies was 0.8 eV off."}}, "run_times": {"this_property": ["Our DFT code, r²SCAN single point (12 atoms, 48 k-points): 11 s on 4 vCPUs (Intel Xeon).", "Our DFT code, HSE06 single point with band energies (12 atoms, 72 k-points, bands at 7 k-points): 3.3 min on 16 vCPUs (AMD EPYC).", "Our DFT code, r²SCAN single point with band energies (12 atoms, 96 k-points, bands at 4 k-points): 18 s on 4 vCPUs (AMD EPYC).", "Our DFT code, r²SCAN DFPT Γ-point phonons, permittivity and Born charges with their ground state (12 atoms, 5×5×5 k-mesh, further k-points of its own for the field's response): 1.9 min on 16 vCPUs (AMD EPYC).", "pydefect, finite-size charge corrections, 13 runs: 2 to 3 s each on 4 vCPUs (AMD EPYC), summing to 28 s.", "Its runs, timed or not, include those on the perfect crystal, and any on an element, but not those behind its hull of competing phases."]}}